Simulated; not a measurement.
{"formula": "RhCu2Au", "space_group": "P4/mmm", "property": "electric field gradients and quadrupole couplings", "method": {"name": "r²SCAN", "program": "dft", "known_error": "These runs use the DFT code's usual PAW data, as the ground state did."}, "notes": ["The gradients are for atoms at rest. Vzz is the tensor's principal value of largest size. A coupling is the size of eQVzz/h, for the isotope's tabulated quadrupole moment Q (Stone, IAEA, INDC(NDS)-0833, 2021).", "Spin–orbit coupling is left out, which can move the gradients at and beside Au. In our tests it moved some heavy elements' by next to nothing, and Bi's in Bi₂Se₃ by over half.", "The gradients are those of the magnetic state, whose order, uneven filling of the orbitals or slight distortion can give a site a gradient or an asymmetry that the structure's symmetry forbids. Where it makes a site's atoms differ, the largest is given. An NQR line leaves out the hyperfine field of that order, which would split it.", "The remaining notes are on the crystal's structure and ground state.", "The magnetic orders were compared without spin–orbit coupling, which is strong on Rh, and can change which is lowest.", "r²SCAN can give a metal moments that are too large, or that the real one lacks, and can choose the wrong order."], "caution": "Some of these results are doubtful; see the notes after them.", "values": {"sites": {"Rh": {"Vzz_1e21_V_per_m2": -3.4, "asymmetry": 0.0}, "Cu": {"Vzz_1e21_V_per_m2": -0.56, "asymmetry": 0.0, "isotope": "63Cu", "quadrupole_coupling_size_MHz": 3.0, "highest_NQR_line_MHz": 1.5}, "Au": {"Vzz_1e21_V_per_m2": 6.49, "asymmetry": 0.0, "Vzz_axis": "along c", "isotope": "197Au", "quadrupole_coupling_size_MHz": 85.9, "highest_NQR_line_MHz": 42.9}}}, "structure": {"cell": {"a": 2.766, "c": 7.144}, "sites": [["Rh", "1a", 0, 0, 0], ["Cu", "2h", 0.5, 0.5, 0.238], ["Au", "1b", 0, 0, 0.5]], "relaxed_in": "r²SCAN", "starting_structure": "a calculated one from the Alexandria database"}, "ground_state": {"method": "r²SCAN", "program": "dft", "energy_above_hull_meV_per_atom": 74, "magnetic_order": "antiferromagnetic", "kind_of_order_is_decided_in_this_method": false}, "notes_on_the_results": {"notes": ["By Löwdin's projections in the DFT code, Au's d orbitals hold 9.75 electrons, and dxy + dx²−y² − (dxz + dyz)/2 − dz² is −0.02, with z along the axis of Vzz. These counts move charge from anions to cations, so they compare only between sites with like neighbours, and to about 0.03 electron. A positive imbalance makes Vzz more positive, but uneven p orbitals, which aren't counted, often outweigh it.", "The gradient at Au is less sure than the known error says. Those of linear gold(I) were 11 to 38% too small, and those of square-planar gold(III) up to 1.9 mm/s off, most of all where the measured one is near zero.", "At Rh and Cu, a coarser mesh of k-points may change the gradient by up to a quarter, or by 0.04 × 10²¹ V/m² where it is small.", "The remaining notes are on the crystal's structure and ground state.", "The magnetic order is undecided, since the lowest states are too close to rank with confidence."]}, "run_times": {"this_property": ["r²SCAN single point with electric field gradients (8 atoms, 3,528 k-points, spin-polarised): 51 s on 16 vCPUs (Intel Xeon).", "r²SCAN single point with electric field gradients on a coarser k-mesh as a check (8 atoms, 1,734 k-points, spin-polarised): 1.7 min on 4 vCPUs (Intel Xeon).", "r²SCAN single point (8 atoms, 2,312 k-points, spin-polarised): 24 s on 16 vCPUs (AMD EPYC).", "Together these used 27 vCPU-minutes."]}}